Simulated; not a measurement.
{"formula": "BeZnGe2As4", "space_group": "I-4", "property": "Pockels effect", "method": {"name": "r²SCAN perturbation theory for χ⁽²⁾, the Raman tensors, the Born charges and the vibrations at Γ, in a clamped cell at 0 K and at low optical frequency", "program": "The DFT code, with our own scripts for combining those by Veithen, Gonze and Ghosez's formula", "known_error": "In our tests on three crystals whose gaps in r²SCAN are under 1.5 eV, CdSe's r was 0.9 times the measured one, GaAs's 1.4 times, and CuCl's had the wrong sign."}, "notes": ["r is in Voigt's notation, with x, y and z along a, b and c. Symmetry gives the entries that aren't listed, and all change sign in the inverted crystal.", "Each largest value is over all polarisations of the light and directions of the field. The field's sense, which isn't given, is the one that makes r positive, and its parts' signs follow that.", "A field E changes the refractive index n by −n³rE/2."], "structure": {"cell": {"a": 5.53, "c": 11.049}, "sites": [["Be", "2a", 0, 0, 0], ["Zn", "2c", 0, 0.5, 0.25], ["Ge", "2b", 0, 0, 0.5], ["Ge", "2d", 0, 0.5, 0.75], ["As", "8g", 0.2363, 0.2369, 0.12]], "relaxed_in": "r²SCAN", "starting_structure": "a calculated one from the Open Quantum Materials Database"}, "values": {"largest_r_pm_per_V": 2.57, "largest_n3r_pm_per_V": 109, "largest_n3r_over_the_permittivity_along_the_field_pm_per_V": 8.08, "of_the_largest_r": {"light_polarised": "at θ = 55° from z and φ = −41° from x", "field": "at θ = 54° from z and φ = −39° from x", "electrons_part_pm_per_V": 3.24, "ions_part_pm_per_V": -0.67, "clamped_permittivity_along_the_field": 13.5, "vibrations_that_give_most": [{"frequency_cm-1": 474, "part_pm_per_V": -0.29, "kinetic_energy": "93% on Be"}, {"frequency_cm-1": 273, "part_pm_per_V": -0.28, "kinetic_energy": "53% on Ge and 43% on As"}, {"frequency_cm-1": 258, "part_pm_per_V": -0.15, "kinetic_energy": "56% on As and 36% on Ge"}]}, "r_pm_per_V": {"r63": -2.22, "r41": -2.19, "r51": 0.37, "r13": 0.31}, "electrons_parts_pm_per_V": {"r63": -2.82, "r41": -2.76, "r51": 0.36, "r13": 0.37}, "ions_parts_pm_per_V": {"r63": 0.59, "r41": 0.58, "r51": 0.0, "r13": -0.06}, "refractive_indices_for_light_polarised": {"across c": 3.474, "along c": 3.507}}, "ground_state": {"method": "r²SCAN", "program": "dft", "energy_above_hull_meV_per_atom": 9, "magnetic_order": "none"}, "notes_on_the_results": {"notes": ["The electrons' response keeps r²SCAN's own gap, which is about 0.9 eV on its k-mesh, though a mesh can miss the band edges. The cell is clamped, as above its acoustic resonances, so the part that a piezoelectric strain adds is left out.", "The product n³r is largest for about the same light and field as r.", "The ratio of n³r to the clamped permittivity along the field is largest for about the same light and field as r.", "The remaining notes are on the crystal's structure and ground state.", "At its size, the gap in r²SCAN is typically 20 to 40% too narrow, by our tests, and can be under half the real one."]}, "run_times": {"this_property": ["r²SCAN DFPT Raman tensors and χ⁽²⁾ with their ground state (8 atoms, 4×4×4 k-mesh, 10×10×10 k-mesh for the density and further k-points of its own for the field's response): 10 min on 16 vCPUs (AMD EPYC).", "r²SCAN DFPT Γ-point phonons, permittivity and Born charges with their ground state (8 atoms, 128 k-points, 432-point k-mesh for the density and further k-points of its own for the field's response): 2.1 min on 16 vCPUs (AMD EPYC).", "Together these used 3.3 vCPU-hours."]}}